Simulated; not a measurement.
{"series": "Sharp joins with Al3-terminated Al2Ca(111)", "what_changes": "the other conductor, and with it the match of the lattices", "about": "These values are gathered from the members' own records, and the series may have further members that aren't given here. A pair of members is compared in the methods that have both. The methods disagree on it if two put it in opposite orders, each by more than any stated margin, and it's otherwise too close to tell if one is within that margin. Signs are counted likewise. A percentage is null where the mean size is within the margin. Agreement between methods doesn't show that they're right.", "quantities": [{"quantity": "the specific resistance at 300 K, in fΩ m²", "methods_and_checks": ["Landauer transmission at zero bias between perfect leads, by plane-wave DFT, with every method on one structure. The value is 1/G − (1/G₁ + 1/G₂)/2, where G₁ and G₂ are the ballistic conductances of the two leads alone. This method missed its lab check. On sharp joins of 27 pairs of elemental metals, the main method differed from the resistances measured in cold, mostly sputtered multilayers by a factor of 1.8 on average, with 16 too high, and several off by over threefold. A magnet counted by a quarter of the sum of its two spins' resistances. Without the 4 pairs that mix most in those samples the mean factor was 1.6. Where two pairs' measurements differ by over 75%, it ordered them rightly 83% of the time. Through a layer of h-BN it was many orders of magnitude under the one measurement, whose transferred sheet may not have been in clean contact. We found no usable measurement for a conducting liner, a residue or a compound's join."], "members": [{"member": "Cu(111)", "note": "19:4 cells of Cu:Al2Ca, with their closest rows 23° apart and strains of up to 1.2%.", "r²SCAN": 0.969, "PBEsol": 0.907, "LAK": 1.0}, {"member": "Mo(110)", "note": "12:3 cells of Mo:Al2Ca, with their closest rows 0° apart and strains of up to 2.6%.", "r²SCAN": 1.96, "PBEsol": 1.86, "LAK": 2.04}, {"member": "Ru(0001)", "note": "4:1 cells of Ru:Al2Ca, with their closest rows 0° apart and strains of up to 2.2%.", "r²SCAN": 1.99, "PBEsol": 1.95, "LAK": 1.98}], "agreement": {"margin": 0.02, "all methods": {"on_each_member's_sign": {"agree": 3, "disagree": 0}, "on_each_pair's_order": {"agree": 2, "disagree": 1}}, "PBEsol against r²SCAN": {"on_each_member's_sign": {"agree": 3, "disagree": 0}, "on_each_pair's_order": {"agree": 3, "disagree": 0}, "mean_difference": -0.0673, "mean_absolute_difference_as_percent_of_the_mean_size": 4.1, "mean_absolute_difference_in_changes_between_members_as_percent_of_their_mean_size": 5.9}, "LAK against r²SCAN": {"on_each_member's_sign": {"agree": 3, "disagree": 0}, "on_each_pair's_order": {"agree": 2, "disagree": 1}, "mean_difference": 0.0337, "mean_absolute_difference_as_percent_of_the_mean_size": 2.5, "mean_absolute_difference_in_changes_between_members_as_percent_of_their_mean_size": 8.8}}}, {"quantity": "the work of adhesion (the least, where several interfaces were parted), in J/m²", "methods_and_checks": ["Plane-wave DFT, at 0 K, with the other methods as single points. Works of adhesion missed our lab check, on 12 similar pairs, nearly all with Cu. Clean cells at 0 K differed from the measurements, most of which were made hot, by 99% of their size on average (10 too high)."], "members": [{"member": "Cu(111)", "note": "19:4 cells of Cu:Al2Ca, with their closest rows 23° apart and strains of up to 1.2%.", "r²SCAN": 2.53, "PBEsol": 2.66, "RPBE": 1.96}, {"member": "Mo(110)", "note": "12:3 cells of Mo:Al2Ca, with their closest rows 0° apart and strains of up to 2.6%.", "r²SCAN": 3.71, "PBEsol": 3.82, "RPBE": 3.18}, {"member": "Ru(0001)", "note": "4:1 cells of Ru:Al2Ca, with their closest rows 0° apart and strains of up to 2.2%.", "r²SCAN": 4.44, "PBEsol": 4.56, "RPBE": 3.77}], "agreement": {"margin": 0.05, "all methods": {"on_each_member's_sign": {"agree": 3, "disagree": 0}, "on_each_pair's_order": {"agree": 3, "disagree": 0}}, "PBEsol against r²SCAN": {"on_each_member's_sign": {"agree": 3, "disagree": 0}, "on_each_pair's_order": {"agree": 3, "disagree": 0}, "mean_difference": 0.12, "mean_absolute_difference_as_percent_of_the_mean_size": 3.4, "mean_absolute_difference_in_changes_between_members_as_percent_of_their_mean_size": 1.0}, "RPBE against r²SCAN": {"on_each_member's_sign": {"agree": 3, "disagree": 0}, "on_each_pair's_order": {"agree": 3, "disagree": 0}, "mean_difference": -0.59, "mean_absolute_difference_as_percent_of_the_mean_size": 16.6, "mean_absolute_difference_in_changes_between_members_as_percent_of_their_mean_size": 7.3}}}]}